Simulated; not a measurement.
{"formula": "Ca2NiSn2", "space_group": "C2/m", "property": "plasma frequency and Fermi velocity", "method": {"name": "r²SCAN", "program": "The DFT code and BoltzTraP2 26.3.1", "known_error": "In our tests on 28 metals, its plasma frequencies missed the measured ones by 13% in the median and were mostly too high, most of all in the magnets Fe and FeSn, at 1.7 and 2.6 times the measured."}, "notes": ["BoltzTraP2 interpolated the bands from 642 irreducible k-points. The sums over the Fermi surface are at 300 K, without spin–orbit coupling. The plasma frequency is Drude's, unscreened. All electrons are taken to have one mean free path λ, which isn't calculated. Correlations that make electrons heavier are left out."], "values": {"plasma_frequency_eV": 3.09, "rms_fermi_velocity_1e5_m_per_s": 4.34, "resistivity_times_mean_free_path_1e-16_ohm_m2": 24.6, "lowest_plasma_frequency_eV": 2.16, "highest_plasma_frequency_eV": 4.12, "resistivity_times_mean_free_path_along_best_axis_1e-16_ohm_m2": 14.5, "resistivity_times_mean_free_path_along_worst_axis_1e-16_ohm_m2": 43.0}, "structure": {"cell": {"a": 11.145, "b": 4.545, "c": 10.997, "beta": 117.95}, "sites": [["Ca", "4i", 0.0015, 0, 0.3343], ["Ca", "4i", 0.186, 0, 0.1093], ["Ni", "4i", 0.279, 0, 0.6483], ["Sn", "4i", 0.3364, 0, 0.438], ["Sn", "4i", 0.4876, 0, 0.1278]], "relaxed_in": "r²SCAN", "starting_structure": "a calculated one from the Materials Cloud three-dimensional crystals database, as copied in the data set Massive Atomic Diversity"}, "ground_state": {"method": "r²SCAN", "program": "dft", "energy_above_hull_meV_per_atom": 0, "magnetic_order": "none"}, "notes_on_the_results": {"notes": ["The plasma frequency is 4.12 eV along b, 2.63 at 4° from the normal to the bc plane and 2.16 at 4° from c, with a root mean square of 3.09.", "The resistivity times λ is 14.5 × 10⁻¹⁶ Ω m² along b, 33.4 at 14° from the normal to the bc plane and 43.0 at 14° from c, with a harmonic mean of 24.6."]}, "run_times": {"this_property": ["r²SCAN single point with band energies, 5 runs (10 atoms, 240 k-points): from 12 s (bands at 257 k-points) to 55 s (bands at 642 k-points) on 16 vCPUs, summing to 2.2 min.", "BoltzTraP2, band interpolation and Boltzmann transport, 3 runs (10 atoms): from 3 s (5 bands, 86 irreducible k-points) to 4 s (6 bands, 642 irreducible k-points) on 4 vCPUs (Intel Xeon), summing to 10 s.", "Together these used 36 vCPU-minutes."]}}